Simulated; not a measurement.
{"formula": "SrRu4As12", "space_group": "Im-3", "property": "orbital make-up of the electronic states", "method": {"name": "r²SCAN, with Löwdin's projections of the states", "program": "our DFT code", "known_error": "In our tests on 61 crystals, our DFT code and VASP agreed within 0.05 eV on a centre and 1 point on a share nine times in ten, but another choice of orbitals often changes a share by 10 to 60% of itself, and typically moves a centre by 0.1 eV, or by 0.3 for an early metal's d and 0.7 for a metal's p."}, "notes": ["Our DFT code projects the states on free atoms' orbitals, made orthogonal by Löwdin's method, and our own script averages over energy, so counts and shares are approximate.", "A shell's centre is the mean energy of the middle 80% of its filled states, over all its element's atoms, and its marks are the means around their 10% and 90% points. Its count includes its share of the bonds, so a formally empty shell has one too.", "Energies are from the Fermi level, and states are counted down to −12 eV, or −17 for As 4s and As 4p. A shell may have gaps between its marks, so its centre is a mean and needn't be a level. Weight in a distant band can pull a mark far out, and the centre too.", "Densities of states are of both spins, and are converged to about 5%, except beside narrow peaks and in dips. Those at the Fermi level are averaged over about 0.1 eV, so beside a steep edge they take in its tail.", "The rest of the states lies in shells that aren't named, such as most elements' outer s, or in no orbital, as between the atoms. Most metals' empty p shells aren't projected on, so their neighbours' counts and shares take in part of that weight.", "The empty d shell of Sr is projected on for the shares, and not for the counts.", "The d shell of Sr is wide enough to take in part of the neighbours' states, so its weight at the Fermi level can be too high."], "structure": {"cell": {"a": 8.555}, "sites": [["Sr", "2a", 0, 0, 0], ["Ru", "8c", 0.25, 0.25, 0.25], ["As", "24g", 0, 0.1502, 0.3522]], "relaxed_in": "r²SCAN", "starting_structure": "a calculated one from the Alexandria database"}, "values": {"filled_shells": {"Ru 4d": {"electrons_per_atom": 7.5, "centre_eV": -1.87, "lower_mark_eV": -4.8, "upper_mark_eV": -0.3}, "As 4s": {"electrons_per_atom": 1.7, "centre_eV": -10.65, "lower_mark_eV": -13.2, "upper_mark_eV": -5.9}, "As 4p": {"electrons_per_atom": 3.3, "centre_eV": -3.11, "lower_mark_eV": -7.3, "upper_mark_eV": -0.6}}, "states_at_the_fermi_level_per_eV_per_atom": 0.27, "mean_states_per_eV_per_atom_in_ranges_from_the_fermi_level": {"−1.5 to 0 eV": 1.03, "−0.3 to 0 eV": 1.07, "0 to 0.3 eV": 0.29, "0 to 1.5 eV": 0.078}, "shares_at_the_fermi_level_percent": {"Ru 4d": 49, "As 4p": 46, "Sr 4d": 2, "As 4s": 1, "the rest": 3}, "states_at_the_fermi_level_per_eV_per_atom_of_its_element": {"Sr 4d": 0.085, "Ru 4d": 0.56, "As 4s": 0.003, "As 4p": 0.18}}, "ground_state": {"method": "r²SCAN", "program": "our DFT code", "energy_above_hull_meV_per_atom": 11, "magnetic_order": "none"}, "notes_on_the_results": {"notes": ["Within 1.5 eV of the Fermi level the density of states, per eV and atom and averaged over about 0.1 eV, is highest (1.31) at −0.90 eV. It stays above half of that from −2.23 to −0.03 eV, which reaches beyond those 1.5 eV. Within 1.5 eV of the Fermi level it is lowest (0.001) at the upper end of that range."]}, "run_times": {"this_property": ["Our DFT code, r²SCAN single point with density of states, 2 runs (17 atoms, 6×6×6 k-mesh, 11×11×11 k-mesh for the density of states): 26 to 31 s each on 16 vCPUs (AMD EPYC).", "Of these, the runs added for the analysis of the shells (methods run: r²SCAN) used 8.3 vCPU-minutes.", "Of these, the runs added for the analysis of the Fermi level (methods run: r²SCAN) used 6.9 vCPU-minutes.", "A calculation may also rest on runs that weren't added for it."]}}